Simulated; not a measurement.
{"material": "amorphous SiO₂/largely crystalline HfO₂ with an oxide layer of 50% Ca and 50% Na", "family": "dipole layers between amorphous silica and largely crystalline hafnia", "design": {"dopant": "Na", "codopant": "Ca", "share": 50}, "added_cations_1e14_per_cm2": {"Ca": 3.63, "Na": 3.63}, "method": "Learned potentials made this structure. NEP89 quenched the two films, and PET-MAD relaxed them, and then, with every mass set to 25 u, melted the middle of the stack at 5000 K, held it at 3200 K for 4.5 ps, cooled it to 1400 K in 9 ps and then to 100 K, and relaxed it. r²SCAN at 500 eV (PAW, Γ point, dipole correction) then relaxed it for up to 12 steps, towards 0.12 eV/Å. Atoms tagged 0 stayed where the potentials put them, and those tagged 2 moved as one body. The undoped stacks' and crystalline oxides' values were calculated beforehand in the DFT code, with the same PAW files. A threshold shift is the vacuum step of a blank, which is the same stack with a layer of HfO₂, less this stack's.", "check_against_measurements": "This method missed its check: for six elements, differences between mean shifts were 0.32 V off, where 0.25 was allowed and predicting no change gives 0.44. That supports a large change's direction, and not its size. The other quantities are unchecked. No measured shift was compared for Ca. No measured shift was compared for Na.", "limits": "There is no silicon channel, gate metal or fixed charge, and the layer was put at the interface by hand. The potentials have no explicit long-range electrostatics. PET-MAD's energies favour large dipoles more than r²SCAN's do, so it probably exaggerates differences between layers. The slab's free faces can set its gap. The melt's height is fixed by an assumed volume for each oxide, which the added thickness mostly repeats.", "note": "This is one small glass. Its step scatters from glass to glass by 0.6 to 1.2 V, depending on the layer, so only the mean of many is a prediction. A state's shares are as the DFT code divides it among the atoms, and another division would give other shares.", "zero_of_the_shifts": "The blank only adds HfO₂ to HfO₂, which should shift nothing, yet its vacuum step lies 0.26 ± 0.05 V from that of the stack with no layer, for an unknown cause. So the zero of these shifts is unsure by about that much, and those from the blank were mostly more negative than the measured ones.", "threshold_shift_of_all_cells_V": {"mean": -1.185, "standard_error": 0.087, "cells": 128, "mean_from_the_stack_with_no_layer": -0.92}, "r2SCAN": {"vacuum_step_hafnia_less_silica_eV": -1.32, "slab_gap_eV": 3.882, "highest_filled_state_shares": {"Si": 0.01, "O": 0.95, "Hf": 0.03, "Ca": 0.0, "Na": 0.0}, "lowest_empty_state_shares": {"Si": 0.0, "O": 0.47, "Hf": 0.52, "Ca": 0.0, "Na": 0.0}, "threshold_shift_V": -0.22, "largest_force_left_eV_per_angstrom": 0.088, "dopants": {"Ca": {"effective_coordination_number": 4.78, "oxygen_bond_angstrom": 2.341, "share_of_its_oxygens_on_Si": 0.78, "share_of_its_oxygens_on_Hf": 0.61}, "Na": {"effective_coordination_number": 4.19, "oxygen_bond_angstrom": 2.368, "share_of_its_oxygens_on_Si": 0.47, "share_of_its_oxygens_on_Hf": 0.8}}, "Si_O_Si_bridges": 39, "oxygens_on_one_Si": 18, "O_O_bonds": 0}, "structure_from_the_learned_potentials": {"cell_angstrom": [10.5, 10.5, 29.0], "elements": "Si O Si O O O O Si Si Si O Si Si O O O O O Si O O O Si Si O O Si O O Si Si O Si O O O O O Si O O Si O O O O O Si Si O O O O Si Si O O O O O O Si Si O O O O Si O Si O O O Hf Hf O Hf Hf O Hf Hf O O O O O O O O O Hf Hf Hf O O O O O O O Hf Hf Hf Hf O O O O Hf O O O Hf O O Hf O O O O O Hf O O O O O Hf O O O O Hf O Hf Hf Hf Hf O O O O O Hf Ca Ca Na O O O O O Ca Na Na O Na Ca", "tags": "11111001000011011001110101010110000100111000010100101100000111001011101122211121121121111122211112121112121211111212221211212212111211111211122111111111111111", "positions_angstrom": [[7.337, 5.927, 10.168], [0.954, 8.356, 14.303], [2.26, 4.507, 10.914], [7.929, 1.974, 11.415], [7.087, 0.2, 9.881], [4.228, 0.771, 6.277], [3.615, 0.023, 8.632], [10.168, 5.527, 10.224], [8.544, 1.323, 6.393], [1.654, 8.799, 6.897], [7.317, 7.693, 6.374], [6.32, 3.353, 6.429], [4.865, 8.614, 14.456], [7.259, 4.266, 10.066], [10.498, 6.438, 8.818], [6.412, 6.751, 11.149], [4.309, 8.443, 12.931], [3.289, 8.769, 6.728], [4.272, 9.977, 7.247], [8.852, 6.288, 10.764], [2.93, 3.511, 12.015], [9.224, 9.803, 14.751], [1.027, 1.058, 6.108], [5.998, 3.502, 9.347], [3.034, 5.487, 8.294], [5.502, 2.316, 10.32], [7.544, 6.204, 7.017], [0.677, 3.385, 16.289], [8.376, 9.32, 8.257], [6.501, 1.255, 11.018], [9.169, 3.045, 11.564], [3.107, 3.1, 7.403], [0.102, 6.146, 7.239], [7.594, 2.522, 5.844], [7.888, 10.376, 5.977], [0.936, 5.469, 11.293], [9.104, 5.886, 6.71], [1.35, 9.315, 8.439], [4.177, 3.519, 13.181], [9.744, 0.079, 10.174], [9.716, 3.936, 10.29], [2.081, 4.222, 7.938], [1.308, 1.248, 7.714], [0.946, 4.78, 6.931], [2.177, 1.953, 5.33], [0.271, 9.983, 12.421], [8.712, 1.345, 8.037], [1.632, 4.649, 15.978], [7.343, 9.203, 6.977], [6.665, 4.953, 6.437], [10.456, 2.038, 11.836], [1.139, 9.95, 5.85], [3.916, 3.787, 20.184], [4.062, 6.046, 9.382], [8.544, 0.18, 9.161], [5.803, 9.532, 7.369], [6.145, 2.661, 7.908], [0.892, 7.412, 6.589], [7.179, 6.339, 8.596], [3.925, 4.927, 13.977], [1.781, 3.768, 9.524], [0.323, 0.587, 11.247], [2.012, 0.276, 8.825], [4.918, 3.121, 5.592], [5.761, 0.276, 12.012], [10.025, 1.533, 5.748], [1.733, 0.615, 10.403], [0.222, 9.817, 14.07], [5.049, 4.759, 9.232], [3.613, 2.255, 6.103], [4.445, 7.548, 9.258], [3.996, 2.182, 14.084], [2.044, 9.74, 21.821], [9.05, 8.069, 22.951], [0.31, 5.632, 21.343], [7.267, 6.582, 19.501], [8.96, 2.734, 20.784], [0.103, 4.086, 18.292], [9.059, 4.642, 21.848], [4.984, 5.474, 15.688], [5.39, 7.118, 18.871], [7.3, 6.824, 23.079], [5.533, 5.258, 17.771], [7.348, 1.316, 20.58], [5.548, 1.676, 22.525], [0.316, 8.66, 19.348], [1.063, 5.639, 17.18], [6.213, 7.903, 17.265], [8.834, 5.185, 18.074], [6.716, 5.449, 14.819], [3.791, 0.341, 22.358], [7.292, 0.34, 22.37], [5.547, 8.077, 22.945], [3.95, 8.666, 18.995], [5.787, 2.587, 18.696], [3.338, 5.745, 10.862], [0.275, 3.675, 20.365], [3.802, 9.263, 23.661], [6.927, 1.649, 14.376], [9.05, 1.672, 22.541], [9.885, 10.352, 19.001], [3.997, 3.252, 17.922], [5.316, 1.33, 15.522], [3.81, 5.635, 21.341], [3.565, 6.171, 19.336], [2.049, 1.676, 22.523], [7.329, 3.875, 20.192], [2.039, 7.17, 21.144], [7.324, 3.769, 17.744], [3.821, 1.347, 20.549], [9.082, 2.628, 18.595], [6.519, 8.625, 14.586], [2.186, 2.777, 20.721], [5.56, 4.649, 21.838], [1.35, 5.686, 14.76], [0.289, 0.338, 22.368], [5.541, 7.169, 21.139], [3.8, 6.822, 23.082], [6.701, 0.231, 16.662], [0.296, 9.258, 23.67], [3.889, 1.462, 17.106], [7.573, 9.015, 16.394], [7.29, 9.262, 23.67], [8.328, 9.174, 18.49], [2.059, 4.646, 21.84], [0.3, 6.818, 23.088], [9.314, 7.587, 16.748], [7.315, 5.633, 21.341], [0.144, 1.103, 20.47], [5.744, 3.615, 12.79], [2.024, 3.077, 18.656], [5.549, 9.742, 21.809], [7.275, 3.586, 14.171], [4.234, 7.299, 15.237], [0.616, 7.29, 15.978], [9.098, 7.189, 18.863], [5.625, 2.743, 20.776], [2.046, 8.072, 22.95], [5.595, 3.335, 16.181], [0.328, 6.061, 19.394], [1.859, 8.235, 17.13], [9.053, 7.166, 21.143], [9.044, 9.736, 21.824], [2.221, 7.736, 19.096], [5.399, 8.715, 10.811], [9.77, 1.628, 15.793], [7.55, 10.32, 13.325], [0.21, 0.363, 17.401], [8.223, 3.342, 16.046], [3.187, 4.435, 16.408], [8.822, 3.864, 12.914], [4.297, 10.024, 15.079], [2.309, 10.464, 16.456], [7.288, 6.822, 13.175], [5.331, 0.137, 18.715], [1.059, 0.526, 14.688], [3.534, 0.349, 12.849], [2.762, 6.739, 13.179]]}, "structure_after_r2SCAN": {"cell_angstrom": [10.5, 10.5, 29.0], "elements": "Si O Si O O O O Si Si Si O Si Si O O O O O Si O O O Si Si O O Si O O Si Si O Si O O O O O Si O O Si O O O O O Si Si O O O O Si Si O O O O O O Si Si O O O O Si O Si O O O Hf Hf O Hf Hf O Hf Hf O O O O O O O O O Hf Hf Hf O O O O O O O Hf Hf Hf Hf O O O O Hf O O O Hf O O Hf O O O O O Hf O O O O O Hf O O O O Hf O Hf Hf Hf Hf O O O O O Hf Ca Ca Na O O O O O Ca Na Na O Na Ca", "tags": "11111001000011011001110101010110000100111000010100101100000111001011101122211121121121111122211112121112121211111212221211212212111211111211122111111111111111", "positions_angstrom": [[7.315, 5.935, 10.167], [0.966, 8.47, 14.209], [2.223, 4.543, 10.886], [7.93, 2.005, 11.364], [7.09, 0.2, 9.882], [4.228, 0.771, 6.277], [3.615, 0.023, 8.632], [10.139, 5.547, 10.202], [8.544, 1.323, 6.393], [1.654, 8.799, 6.897], [7.317, 7.693, 6.374], [6.32, 3.353, 6.429], [4.868, 8.756, 14.328], [7.245, 4.273, 10.061], [10.498, 6.438, 8.818], [6.384, 6.756, 11.145], [4.27, 8.575, 12.821], [3.289, 8.769, 6.728], [4.272, 9.977, 7.247], [8.829, 6.303, 10.763], [2.925, 3.545, 11.957], [9.225, 9.91, 14.671], [1.027, 1.058, 6.108], [5.979, 3.518, 9.338], [3.034, 5.487, 8.294], [5.482, 2.322, 10.294], [7.544, 6.204, 7.017], [0.671, 3.525, 16.164], [8.376, 9.32, 8.257], [6.495, 1.281, 10.989], [9.153, 3.096, 11.474], [3.107, 3.1, 7.403], [0.102, 6.146, 7.239], [7.594, 2.522, 5.844], [7.888, 10.376, 5.977], [0.891, 5.472, 11.281], [9.104, 5.886, 6.71], [1.35, 9.315, 8.439], [4.179, 3.624, 13.091], [9.768, 0.087, 10.134], [9.685, 3.963, 10.18], [2.081, 4.222, 7.938], [1.308, 1.248, 7.714], [0.946, 4.78, 6.931], [2.177, 1.953, 5.33], [0.26, 10.052, 12.365], [8.712, 1.345, 8.037], [1.632, 4.777, 15.835], [7.343, 9.203, 6.977], [6.665, 4.953, 6.437], [10.448, 2.107, 11.757], [1.139, 9.95, 5.85], [3.897, 3.994, 20.048], [4.054, 6.074, 9.372], [8.544, 0.18, 9.161], [5.803, 9.532, 7.369], [6.145, 2.661, 7.908], [0.892, 7.412, 6.589], [7.179, 6.339, 8.596], [3.932, 5.045, 13.856], [1.757, 3.782, 9.509], [0.324, 0.649, 11.199], [2.012, 0.276, 8.825], [4.918, 3.121, 5.592], [5.762, 0.325, 12.005], [10.025, 1.533, 5.748], [1.751, 0.657, 10.389], [0.229, 9.924, 14.002], [5.043, 4.785, 9.239], [3.613, 2.255, 6.103], [4.431, 7.579, 9.248], [4.012, 2.296, 14.004], [2.029, 9.955, 21.672], [9.035, 8.283, 22.803], [0.296, 5.847, 21.194], [7.247, 6.792, 19.358], [8.945, 2.948, 20.642], [0.092, 4.27, 18.153], [9.045, 4.857, 21.7], [4.996, 5.625, 15.548], [5.38, 7.309, 18.7], [7.286, 7.038, 22.931], [5.524, 5.438, 17.629], [7.337, 1.518, 20.436], [5.533, 1.891, 22.377], [0.312, 8.901, 19.242], [1.075, 5.771, 17.04], [6.214, 8.067, 17.1], [8.83, 5.369, 17.962], [6.722, 5.607, 14.677], [3.776, 0.556, 22.21], [7.277, 0.555, 22.221], [5.533, 8.292, 22.796], [3.947, 8.882, 18.843], [5.783, 2.773, 18.564], [3.289, 5.792, 10.829], [0.259, 3.898, 20.223], [3.788, 9.478, 23.513], [6.977, 1.791, 14.287], [9.036, 1.887, 22.393], [9.848, 10.564, 18.871], [3.982, 3.403, 17.789], [5.342, 1.471, 15.406], [3.796, 5.85, 21.193], [3.547, 6.384, 19.188], [2.035, 1.891, 22.375], [7.31, 4.082, 20.056], [2.024, 7.384, 20.996], [7.316, 3.953, 17.615], [3.808, 1.553, 20.402], [9.062, 2.814, 18.474], [6.522, 8.764, 14.439], [2.163, 2.987, 20.583], [5.546, 4.864, 21.69], [1.337, 5.808, 14.621], [0.275, 0.553, 22.22], [5.526, 7.384, 20.99], [3.785, 7.036, 22.934], [6.728, 0.378, 16.546], [0.281, 9.473, 23.521], [3.906, 1.609, 16.995], [7.592, 9.169, 16.241], [7.275, 9.476, 23.521], [8.319, 9.351, 18.345], [2.045, 4.861, 21.691], [0.286, 7.032, 22.94], [9.303, 7.731, 16.613], [7.301, 5.848, 21.192], [0.136, 1.325, 20.33], [5.745, 3.718, 12.696], [2.013, 3.247, 18.528], [5.534, 9.956, 21.661], [7.279, 3.732, 14.06], [4.237, 7.444, 15.115], [0.603, 7.409, 15.869], [9.084, 7.388, 18.73], [5.606, 2.956, 20.636], [2.032, 8.287, 22.801], [5.608, 3.49, 16.049], [0.333, 6.289, 19.243], [1.822, 8.387, 17.01], [9.038, 7.38, 20.995], [9.029, 9.951, 21.675], [2.215, 7.962, 18.976], [5.42, 8.754, 10.779], [9.764, 1.787, 15.656], [7.597, 10.47, 13.24], [0.202, 0.545, 17.285], [8.238, 3.522, 15.933], [3.185, 4.573, 16.271], [8.835, 3.951, 12.808], [4.315, 10.162, 14.967], [2.329, 10.61, 16.363], [7.447, 6.983, 13.091], [5.359, 0.328, 18.594], [1.057, 0.648, 14.596], [3.511, 0.472, 12.754], [2.76, 6.864, 13.072]]}, "run_times": ["melt and quench of 2 cells with the learned potential PET-MAD, 64 runs (158 atoms): 2,185 to 5,118 s each on 4 vCPUs (AMD EPYC, Intel Xeon).", "r²SCAN relaxation, 128 runs (158 atoms): 114 to 1,376 s each on 16 vCPUs (AMD EPYC, Intel Xeon).", "HSE06 single point, 4 runs (158 atoms): 381 to 628 s each on 16 vCPUs (AMD EPYC)."]}